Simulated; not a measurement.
{"formula": "C18H14N2O4Zn", "space_group": "C2/c", "property": "spin–orbit splittings at the band edges", "method": {"name": "r²SCAN with spin–orbit coupling", "program": "dft", "known_error": "In our tests on 11 semiconductors with no atom heavier than tellurium, r²SCAN's split-off energies were typically 5% under the measured ones (in Carrier and Wei, arXiv:cond-mat/0403409), while its gaps are usually too narrow, and its spin splittings have had only one test against measurement (Sakano et al., arXiv:1205.3005)."}, "notes": ["The bands, and so the gap, were made self-consistent with spin–orbit coupling, with no atom moved.", "The crystal has an inversion, which with time reversal keeps every level twofold, so no band's spins are split.", "Coordinates of k are in the reciprocal axes of the conventional cell.", "The remaining notes are on the crystal's structure and ground state.", "The gap in r²SCAN+rVV10 is typically 20 to 30% too narrow, by our tests."], "values": {"r²SCAN_gap_without_the_coupling_eV": 3.49, "r²SCAN_gap_with_the_coupling_eV": 3.49, "valence_top_at": "near k = (0.04, 0.29, −0.04)", "conduction_bottom_at": "zone-boundary point k = (1, 0, 0)", "valence_spin_splitting_meV": 0, "valence_spin_splitting_coefficient_α_eV_Å": 0, "conduction_spin_splitting_meV": 0, "conduction_spin_splitting_coefficient_α_eV_Å": 0}, "structure": {"cell": {"a": 20.093, "b": 6.247, "c": 13.754, "beta": 110.12}, "sites": [["N", "8f", 0.0535, 0.2167, 0.1853], ["H", "8f", 0.0284, 0.0028, 0.8602], ["H", "8f", 0.0401, 0.2735, 0.5812], ["H", "8f", 0.1401, 0.4187, 0.2254], ["H", "8f", 0.1638, 0.1881, 0.5936], ["H", "8f", 0.148, 0.0747, 0.8682], ["H", "8f", 0.2156, 0.1666, 0.1687], ["H", "8f", 0.2409, 0.373, 0.548], ["Zn", "4e", 0, 0.4112, 0.25], ["C", "8f", 0.026, 0.027, 0.1458], ["C", "8f", 0.0646, 0.123, 0.6134], ["C", "8f", 0.1205, 0.263, 0.1933], ["C", "8f", 0.1338, 0.0755, 0.6217], ["C", "8f", 0.1211, 0.4889, 0.9014], ["C", "8f", 0.1622, 0.1215, 0.1624], ["C", "8f", 0.1874, 0.3639, 0.9529], ["C", "8f", 0.1928, 0.1511, 0.9255], ["C", "8f", 0.245, 0.4616, 0.0276], ["O", "8f", 0.0709, 0.3868, 0.8326], ["O", "8f", 0.1174, 0.32, 0.4232]], "relaxed_in": "r²SCAN+rVV10", "starting_structure": "a measured one from the Crystallography Open Database"}, "ground_state": {"method": "r²SCAN+rVV10", "program": "dft", "energy_above_hull_meV_per_atom": 190, "magnetic_order": "none"}, "notes_on_the_results": {"notes": ["Without the coupling, neither edge is a threefold level that lies clear of the other bands, so no split-off energy is given.", "The remaining notes are on the crystal's structure and ground state.", "Its volume ends 7% smaller and its cell's c ends 7% shorter than in the measured structure from which it began. The calculation leaves out thermal and zero-point expansion."]}, "run_times": {"this_property": ["r²SCAN single point, 2 runs (78 atoms): 10 s (16 k-points) and 17 s (60 k-points) on 16 vCPUs (AMD EPYC).", "r²SCAN single point with band energies, 2 runs (78 atoms, 16 k-points): 24 s (bands at 45 k-points) and 35 s (bands at 60 k-points) on 16 vCPUs (AMD EPYC).", "r²SCAN+SOC single point with band energies (78 atoms, 16 k-points, with a search for the band edges over many further k-points): 37 s on 16 vCPUs (AMD EPYC).", "Together these used 33 vCPU-minutes."]}}